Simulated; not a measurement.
{"formula": "NiCoCl4", "space_group": "P2/m", "property": "orbital make-up of the electronic states", "method": {"name": "r²SCAN+U+rVV10 (U = 2.4 eV on Ni and 2.3 eV on Co), with Löwdin's projections of the states", "program": "our DFT code", "known_error": "In our tests on eleven compounds of Cr to Ni, VASP's U, which acts on other orbitals than our DFT code's, gave the d states 1 to 9 points more of the valence edge, in one made the lowest empty state another band's, and moved the d states' centre up by up to 0.4 eV and the anion's p down by up to 0.6 in the five where those were compared, while another choice of orbitals often changes a share by 10 to 60% of itself."}, "notes": ["Our DFT code projects the states on free atoms' orbitals, made orthogonal by Löwdin's method, and our own script averages over energy, so counts and shares are approximate.", "A shell's centre is the mean energy of the middle 80% of its filled states, over all its element's atoms, and its marks are the means around their 10% and 90% points. Its count includes its share of the bonds, so a formally empty shell has one too.", "Energies are from the valence-band top, and states are counted down to −12 eV, or −17 for Cl 3p. A shell may have gaps between its marks, so its centre is a mean and needn't be a level. Weight in a distant band can pull a mark far out, and the centre too.", "The U lowers the filled states of the shell that it acts on and raises the empty ones, so these figures depend on its size.", "The shares of the highest filled and the lowest empty state are means over any states that are degenerate with them. Those within 0.3 eV can differ, since a flatter band nearby can outweigh that state.", "The rest of the states lies in shells that aren't named, such as most elements' outer s, or in no orbital, as between the atoms. Most metals' empty p shells aren't projected on, so their neighbours' counts and shares take in part of that weight.", "The remaining notes are on the crystal's structure and ground state.", "In our tests on five chlorides and bromides, the gap in r²SCAN with a U was up to 1.5 eV too narrow.", "r²SCAN+U+rVV10 can choose the wrong magnetic order, or give one to a crystal that really has none."], "caution": "The crystal's structure or ground state is in some doubt; see the notes after the results.", "values": {"filled_shells": {"Ni 3d": {"electrons_per_atom": 8.3, "centre_eV": -3.06, "lower_mark_eV": -5.1, "upper_mark_eV": -1.3}, "Co 3d": {"electrons_per_atom": 7.2, "centre_eV": -2.86, "lower_mark_eV": -4.9, "upper_mark_eV": -0.5}, "Cl 3p": {"electrons_per_atom": 5.6, "centre_eV": -2.25, "lower_mark_eV": -4.5, "upper_mark_eV": -0.5}}, "shares_within_0.3_eV_of_the_valence_band_top_percent": {"Cl 3p": 81, "Co 3d": 14, "Ni 3d": 5, "the rest": 1}, "shares_within_0.3_eV_of_the_conduction_band_bottom_percent": {"Ni 3d": 49, "Co 3d": 38, "Cl 3p": 11, "the rest": 2}, "shares_of_the_highest_filled_state_percent": {"Cl 3p": 81, "Co 3d": 14, "Ni 3d": 5}, "shares_of_the_lowest_empty_state_percent": {"Ni 3d": 56, "Co 3d": 33, "Cl 3p": 8, "the rest": 3}}, "structure": {"cell": {"a": 6.092, "b": 3.507, "c": 6.09, "beta": 109.51}, "sites": [["Ni", "1a", 0, 0, 0], ["Co", "1e", 0.5, 0.5, 0], ["Cl", "2m", 0.2513, 0, 0.7682], ["Cl", "2n", 0.2396, 0.5, 0.2313]], "relaxed_in": "r²SCAN+U+rVV10 (U = 2.4 eV on Ni and 2.3 eV on Co)", "starting_structure": "a calculated one from the Alexandria database"}, "ground_state": {"method": "r²SCAN+U+rVV10", "program": "our DFT code", "energy_above_hull_meV_per_atom": 2, "magnetic_order": "antiferromagnetic"}, "notes_on_the_results": {"notes": ["The remaining notes are on the crystal's structure and ground state.", "The electrons with a U may settle in several states, and this is the lowest that a search found in this cell."]}, "run_times": {"this_property": ["Our DFT code, r²SCAN+U+rVV10 single point with density of states (12 atoms, 105 k-points, 800-point k-mesh for the density of states, spin-polarised): 48 s on 16 vCPUs (Intel Xeon)."]}}